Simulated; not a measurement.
{"formula": "LaInO3", "space_group": "Pnma", "property": "point defect", "of": {"defect": "F on O's site", "site": ["O", "4c", 0.4552, 0.25, 0.6129]}, "method": {"name": "HSE06 supercell at one k-point, with the atoms held where r²SCAN left them after a search in PBEsol, and corrected for its size", "program": "VASP 6.6.1, with our DFT code for the band gap and the permittivities, and pydefect 0.10.1 for the correction", "known_error": "Twenty donors' levels were 0.13 eV from measured ones on average, but the eight deeper than 0.1 eV were 0.3 off and the worst 1.2."}, "notes": ["Only the nearest neighbours are listed, so longer bonds may be left out.", "The remaining notes are on the crystal's structure and ground state.", "The gap in r²SCAN is typically 20 to 30% too narrow, by our tests."], "caution": "Some of these results are doubtful; see the notes after them.", "structure": {"cell": {"a": 5.95, "b": 8.251, "c": 5.735}, "sites": [["La", "4c", 0.0533, 0.25, 0.4845], ["In", "4a", 0, 0, 0], ["O", "4c", 0.4552, 0.25, 0.6129], ["O", "8d", 0.1983, 0.5597, 0.696]], "relaxed_in": "r²SCAN", "starting_structure": "a measured one from the Crystallography Open Database"}, "values": {"host_band_gap_eV": 4.3, "stable_charges": [1, 0], "transition_levels": [{"charges": "+1/0", "above_valence_band_eV": 4.29, "below_conduction_band_eV": 0.01, "kind": "shallow donor"}]}, "ground_state": {"method": "r²SCAN", "program": "our DFT code", "energy_above_hull_meV_per_atom": 0, "magnetic_order": "none"}, "notes_on_the_results": {"notes": ["Charges from +1 to −1 were calculated, in a supercell of 80 atoms whose images lie 11.5 Å apart. There, at one mean-value k-point, away from Γ, VASP relaxed ten defect structures with PBEsol, and then, with r²SCAN, the best at each charge that the defect held. A relaxation stops, often at its first step in the second functional, once it is predicted to gain under 4 meV more in the first or 8 meV in the second, and that gain is counted. One that runs out of steps may have up to 50 meV left. The size correction (after Kumagai and Oba) uses a static permittivity of 22 to 28 by axis. Of two sites it is on the one that is lowest at a charge of +1, by 0.03 eV in PBEsol. Its other charges were started only there, and on another site its levels may differ.", "VASP then ran HSE06 on three of the defect's structures and on the perfect cell, with the atoms held. Those are the states that were stable in r²SCAN or might become so, and the hybrid hasn't tested any other charge. The valence-band top is the perfect cell's highest level, moved by r²SCAN's step from its k-point to the true top, and the gap of 4.3 eV is HSE06's by our DFT code.", "As the Fermi level rises through the gap, the defect's charge goes from +1 to 0. (+1/0) is shallow: no deeper state of its electron was found, and a hydrogen-like model with a calculated band mass of 0.47 free-electron masses binds it by roughly 0.011 eV. No negative state was found to be stable in the gap (though the crossing (+1/−1) lies only 0.08 eV inside the conduction band).", "Counting from the valence-band top, the study from r²SCAN's energies, in the same gap, has (+1/0) shallow, about 0.011 eV from the conduction-band bottom by a hydrogen-like model.", "At a charge of +1, it has 2 In at 2.30 Å and 2 La at 2.50 to 2.62 Å, where O had 2 In at 2.18 Å and 2 La at 2.38 to 2.50 Å.", "In HSE06 some of the charge is in a band at a charge of 0, so that state is left out.", "At a charge of −1 the extra electrons spread widely from each of the search's usual starting structures that settled in PBEsol, whose conduction band lies too low. So four distorted starting structures were relaxed again at a k-point where that band lies 0.55 eV higher. The lowest structure that kept those electrons localised was relaxed in r²SCAN at the usual k-point, and kept them there too.", "These further numbers aren't settled. A state at a charge of 0 isn't counted, since some of the charge is in a band. If it is counted, then by HSE06's own states, at +1, 0 and −1, (+1/0) lies 0.18 eV inside the conduction band. The energy of so spread an electron depends on the cell. At its one k-point, the perfect crystal's lowest empty level lies 0.49 eV above the conduction-band bottom, and the electron gains up to 0.12 eV by exchange with itself.", "A shallow level's depth isn't the hybrid's own, since the model takes its mass and permittivity from the study in r²SCAN. HSE06 often makes so wide a gap too narrow, by a few tenths of an eV or, in the widest, by over 2 eV, so levels may lie further from one edge or both than is given, and one just inside the true gap may be missed.", "The remaining notes are on the crystal's structure and ground state.", "Only estimates put some other structures of this formula higher, so one may still be lower. They rest partly on a stored DFT result in our DFT code's r²SCAN, and partly on structures that a learned potential relaxed, and DFT didn't."]}, "run_times": {"this_property": ["Our DFT code, r²SCAN single point (20 atoms, 36 k-points): 11 s on 4 vCPUs (Intel Xeon 6975P-C).", "Our DFT code, HSE06 single point with band energies (20 atoms, 24 k-points, bands at 2 k-points): 52 s on 16 vCPUs (AMD EPYC).", "Our DFT code, r²SCAN single point with band energies (20 atoms, 64 k-points, bands at 4 k-points): 9 s on 4 vCPUs (AMD EPYC 9R45).", "Our DFT code, r²SCAN DFPT Γ-point phonons, permittivity and Born charges with their ground state (20 atoms, 36 k-points, further k-points of its own for the field's response): 1.9 min on 4 vCPUs (AMD EPYC 9R45).", "pydefect, finite-size charge corrections, 15 runs: 2 to 3 s each on 4 vCPUs, summing to 36 s.", "Its runs, timed or not, include those on the perfect crystal, and the semilocal search for the defect's structures."]}}